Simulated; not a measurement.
{"formula": "FrPuO4", "space_group": "P4/mmm", "property": "altermagnetism and spin splitting", "method": {"name": "r²SCAN+U (U = 1 eV on Pu)", "program": "dft", "known_error": "Its classing of a given order agreed with a second analysis for all 137 antiferromagnets in our tests, so it is as sure as the calculated order and structure."}, "notes": ["In the calculated order, spins are opposed in all of the Pu–Pu pairs at 4.20 Å and in none at 5.94 Å. The real crystal's pattern can be another.", "The values leave out spin–orbit coupling.", "The remaining notes are on the crystal's structure and ground state.", "Nearly all the compounds of Fr from which the hull is built are copies of like elements' compounds, so a missing competing phase is likelier than usual.", "The moments on plutonium are the spins alone, without the orbital moment, which opposes the spin and is usually as large or larger. The real moments on plutonium, and their order, may be quite different, or they may vanish.", "With spin–orbit coupling a gap in r²SCAN+U is usually too narrow, so it needn't be nearer the real one than the gap without.", "r²SCAN+U can choose the wrong magnetic order, or give one to a crystal that really has none."], "structure": {"cell": {"a": 4.202, "c": 6.445}, "sites": [["Fr", "1a", 0, 0, 0], ["Pu", "1d", 0.5, 0.5, 0.5], ["O", "2e", 0, 0.5, 0.5], ["O", "2h", 0.5, 0.5, 0.2201]], "relaxed_in": "r²SCAN+U (U = 1 eV on Pu)", "starting_structure": "a guess, made by putting other elements into another crystal's structure, with its cell estimated from like compounds, by learned potentials and a fit to DFT's volumes"}, "values": {"is_altermagnet": false, "largest_spin_moment_within_a_sphere_μB": 1.07}, "ground_state": {"method": "r²SCAN+U", "program": "dft", "energy_above_hull_meV_per_atom": 26, "magnetic_order": "antiferromagnetic"}, "notes_on_the_results": {"notes": ["It isn't an altermagnet, since a translation takes one spin's atoms to the other's, which makes the two spins' bands the same at every k-point. None of the orders that were searched is one."]}}